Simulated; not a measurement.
{"formula": "SrMgZn2Ge2", "space_group": "P-3m1", "property": "orbital make-up of the electronic states", "method": {"name": "r²SCAN, with Löwdin's projections of the states", "program": "our DFT code", "known_error": "In our tests on 61 crystals, our DFT code and VASP agreed within 0.05 eV on a centre and 1 point on a share nine times in ten, but another choice of orbitals often changes a share by 10 to 60% of itself, and typically moves a centre by 0.1 eV, or by 0.3 for an early metal's d and 0.7 for a metal's p."}, "notes": ["Our DFT code projects the states on free atoms' orbitals, made orthogonal by Löwdin's method, and our own script averages over energy, so counts and shares are approximate.", "A shell's centre is the mean energy of the middle 80% of its filled states, over all its element's atoms, and its marks are the means around their 10% and 90% points. Its count includes its share of the bonds, so a formally empty shell has one too.", "In our tests against measurement (in arXiv:1505.05245 and arXiv:2007.11150), r²SCAN put the d states of Zn and Cd 1.6 to 3.2 eV too high.", "Energies are from the Fermi level, and states are counted down to −17 eV. A shell may have gaps between its marks, so its centre is a mean and needn't be a level. Weight in a distant band can pull a mark far out, and the centre too.", "Densities of states are of both spins, and are converged to about 5%, except beside narrow peaks and in dips. Those at the Fermi level are averaged over about 0.1 eV, so beside a steep edge they take in its tail.", "The rest of the states lies in shells that aren't named, such as most elements' outer s, or in no orbital, as between the atoms. Most metals' empty p shells aren't projected on, so their neighbours' counts and shares take in part of that weight.", "The empty d shell of Sr is projected on for the shares, and not for the counts.", "The d shell of Sr is wide enough to take in part of the neighbours' states, so its weight at the Fermi level can be too high."], "structure": {"cell": {"a": 4.271, "c": 7.896}, "sites": [["Sr", "1a", 0, 0, 0], ["Mg", "1b", 0, 0, 0.5], ["Zn", "2d", "1/3", "2/3", 0.3124], ["Ge", "2d", "1/3", "2/3", 0.7319]], "relaxed_in": "r²SCAN", "starting_structure": "a calculated one from the Alexandria database"}, "values": {"filled_shells": {"Zn 3d": {"electrons_per_atom": 10.0, "centre_eV": -8.08, "lower_mark_eV": -8.3, "upper_mark_eV": -7.8}, "Ge 4s": {"electrons_per_atom": 1.7, "centre_eV": -8.92, "lower_mark_eV": -10.4, "upper_mark_eV": -4.4}, "Ge 4p": {"electrons_per_atom": 4.2, "centre_eV": -2.83, "lower_mark_eV": -6.0, "upper_mark_eV": -0.9}}, "states_at_the_fermi_level_per_eV_per_atom": 0.12, "mean_states_per_eV_per_atom_in_ranges_from_the_fermi_level": {"−1.5 to 0 eV": 0.29, "−0.3 to 0 eV": 0.066, "0 to 0.3 eV": 0.15, "0 to 1.5 eV": 0.36}, "shares_at_the_fermi_level_percent": {"Ge 4p": 38, "Sr 4d": 21, "Ge 4s": 6, "Zn 3d": 2, "the rest": 34}, "states_at_the_fermi_level_per_eV_per_atom_of_its_element": {"Sr 4d": 0.15, "Zn 3d": 0.007, "Ge 4s": 0.02, "Ge 4p": 0.13}}, "ground_state": {"method": "r²SCAN", "program": "our DFT code", "energy_above_hull_meV_per_atom": 43, "magnetic_order": "none"}, "notes_on_the_results": {"notes": ["Within 1.5 eV of the Fermi level the density of states, per eV and atom and averaged over about 0.1 eV, is highest (0.64) at +1.20 eV. Within 1.5 eV of the Fermi level it is lowest (0.059) at −0.15 eV."]}, "run_times": {"this_property": ["Our DFT code, r²SCAN single point with density of states, 2 runs (6 atoms, 500 k-points, 2,916-point k-mesh for the density of states): 8 to 12 s each on 16 vCPUs (AMD EPYC).", "Of these, the runs added for the analysis of the shells (methods run: r²SCAN) used 2.1 vCPU-minutes.", "Of these, the runs added for the analysis of the Fermi level (methods run: r²SCAN) used 3.2 vCPU-minutes.", "A calculation may also rest on runs that weren't added for it."]}}